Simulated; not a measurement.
{"property": "capture of carriers at a defect's level", "host": "monoclinic HfO₂", "formula": "HfO2", "space_group": "P2_1/c", "defect": "In on a site of Hf next to an interstitial Li", "symbol": "In_Hf–Li_i", "level": "(-1/-2)", "method": "Every value is calculated by DFT, and not measured, in our plane-wave PAW DFT code. Each is under its method's name: the screened hybrid HSE06; DD-r²SCAN, which is r²SCAN with a share of 1/ε∞ = 0.22 of unscreened exact exchange; the middle-range hybrid HISS; or plain r²SCAN, whose gap is too narrow. The cell has 144 sites, on r²SCAN's lattice, with one mean-value k-point and smooth cutoffs centred on 510 eV (HSE06 and HISS) and 540 eV (DD-r²SCAN and r²SCAN). Each charge's start came from a search of many sites, shapes and spins in r²SCAN and HSE06, on an earlier build. HSE06 relaxed those starts. To find two states that a downhill path joins, one charge's structure is then given the other charge and relaxed. Each method relaxed both states at those spins, and followed each along the line through the minima, with closed shells kept unpolarised. Lower electronic states were searched for at both minima's structures, and not at the other points. The points take a looser SCF tolerance than the default, which moved a test's energy by under 0.2 meV. Where the carrier leaves its orbital on the defect, the difference of the two curves is extended as a straight line. Levels have Kumagai and Oba's correction (Phys. Rev. B 89, 195205), and count from that method's own band edges. The ions beyond the cell are added, as a second vibration that a point charge displaces, to the relaxation energies, Huang–Rhys factors, light, barriers and cross-sections. Cross-sections follow Alkauskas, Yan and Van de Walle (Phys. Rev. B 90, 075202), on each method's anharmonic curves. All take HSE06's electron–phonon coupling with the bands within 26 meV of the edge, uncorrected for the cell's charge, and a point charge's Sommerfeld factor at HSE06's harmonic mean mass. That analysis is by our own code. There is no spin–orbit coupling, dispersion term, vibrational entropy or narrowing of the gap by vibrations.", "lab_check": {"result": "This kind missed most of the marks that were set before it was compared with measurements. Only its levels passed. The figures are HSE06's, mostly for Si, Ge and GaN, and no gate oxide or silicon nitride was checked.", "levels": "Passed in HSE06 and DD-r²SCAN, and missed in the other two. 55 of 57 were found, and missed by 0.13 eV on average (10% of the gap), and by up to 0.67. DD-r²SCAN's missed by 0.13, HISS's by 0.18 and r²SCAN's by 0.28. Differences within a host missed by 0.14 eV, which is 90% of their mean size, though those over 0.2 eV had the right sign in 93% of pairs. The only three in oxides (Ga₂O₃ and ZnO) were all about 0.4 eV too shallow (34 to 71% of their depth). HSE06's gaps of GaN and AlN are 8% too narrow, and the other hybrids' 5 to 16% too wide. Oxides' gaps may be further off.", "relaxation_energies": "Missed. 20 were too large by 0.17 eV on average (53% of the measured mean), as an offset and not a factor, and the other hybrids' were larger still. In GaN about 0.07 eV of that comes from how the measured ones are defined. Changes within a host were good to 28%, and those over 0.1 eV had the right sign in 96% of pairs. Ten phonon energies were 37% too low, largely as they leave out the ions beyond the cell.", "light": "Missed. All 16 energies were too low, by 0.45 eV on average (17%; DD-r²SCAN's missed by 12% and HISS's by 11%) and by up to 1.3 in ZnO, though changes over 0.2 eV within a host all had the right sign. Ten widths in GaN were within 11% on average, but their order was unreliable.", "cross_sections": "Missed badly. 30 of 44 got a value. The 16 that release under three times their relaxation energy were off by a median factor of 10, and by up to 10⁵. The other 14 were off by a median factor of about 6,000, and by up to 10¹⁰ or more, nearly all too low, as were all 7 at attractive centres.", "barriers": "Missed. The cross-sections' own had a value for only 11, which missed by 0.02 eV on average, or as much as their size. Of the 16 classical barriers on the curves, 8 were under 0.1 eV, and the rest were 0.12 to 2.3 eV. So a high barrier or a small cross-section here doesn't show that the real capture is slow."}, "known_error": "A random sample, of 69 levels of 25 defects, was repeated in HSE06 in a cell about twice as large, at one k-point. In gaps over 2 eV the levels moved by 0.3% of the gap on average, the relaxation energies by 1.5% of their mean and the barriers by 5% of theirs. In narrower gaps those were 1.3%, 7% and 27%, the last mostly in a few cases. Cross-sections typically moved under twofold, but at worst by over 10⁵ (in Ge). By the later, fuller set of those repeats, about one in nine distances between the minima, and one in seven Huang–Rhys factors, moved by 10% or more. Searching 26 crossings in all coordinates changed their barriers by about 20% of their mean, and lowered 5 by over 0.1 eV. In a small cell, VASP's HSE06 repeated 172 sums of the two relaxation energies to 0.3% of their mean in the wider gaps, and to 0.5% in the narrower. In one more it ended in another electronic state, and was 55% higher. A barrier that rests on an extended curve is rough. Searching 61 defects again, with three times the random moves, found a lower state at 7 of their 183 stable charges (4%).", "definitions": "Q is the mass-weighted distance along the straight line from the higher charge's minimum (x = 0) to the lower's (x = 1). A charge's relaxation energy is its energy at the other's structure above its own minimum. Its phonon energy is from the cell's curvature along Q about that minimum, and its Huang–Rhys factor counts the phonons in its relaxation. A barrier on the curves is the least classical energy at which the two states meet, with the carrier at its band's edge. Tunnelling or a crossing off the line can make a real activation energy far lower, and a repulsive centre's field adds to it. Marcus's is (released − λ)²/4λ, for the mean relaxation energy λ, where the two are within twofold. A capture is inverted if it releases more than the final charge's relaxation energy. Light's energies are vertical ones, between the level and that band's edge. They're given where they lie in the gap and both charges keep the carrier on the defect, and don't show that it glows. A width is at half height, for a Gaussian. It takes one vibration along the line for all those in the cell, and so is narrower than they would give wherever soft and stiff ones both take part. A cross-section is for direct capture by many phonons alone, into one final structure, and is the coefficient over √(3kT/m), with the density-of-states mass. It leaves out capture through excited or hydrogen-like states, other vibrations, Auger capture and light, so a real one can be far larger. The carrier is taken to be in its band, though many oxides trap holes by themselves. A host's atom between the sites, with an empty site beside it, has sometimes just swung aside by about 1 Å, with its bonds whole. A small v is a vacancy.", "notes_with_values_in_HSE06_unless_they_name_another_method": ["In this host HSE06 traps a hole with no defect, about 0.11 eV from its band's edge. So a defect binds one only by as much as its level is deeper than that.", "Some of these results are doubtful; see the notes after them."], "band_gap_eV": {"HSE06": 5.72, "DD-r²SCAN": 6.58, "HISS": 6.58, "r²SCAN": 4.59}, "level_above_valence_band_eV": {"HSE06": 5.33, "DD-r²SCAN": 5.88, "HISS": 6.1}, "distance_between_the_minima_u½Å": {"HSE06": 5.09, "DD-r²SCAN": 5.26, "HISS": 5.25}, "longest_move_of_an_atom_Å": {"HSE06": 0.52, "DD-r²SCAN": 0.53, "HISS": 0.53}, "part_of_each_relaxation_energy_from_ions_beyond_the_cell_eV": 0.28, "states": [{"charge": -1, "net_spin_μB": 1, "structure_in_HSE06": "One In lies on a 7-fold site of Hf, with 7 O at 2.15 to 2.59 Å and 1 Li at 2.35 Å. One Li lies between the sites, with 5 O at 1.87 to 2.22 Å, 1 In at 2.35 Å and 1 Hf at 2.65 Å. Those two atoms are 2.36 Å apart.", "relaxation_energy_eV": {"HSE06": 1.5, "DD-r²SCAN": 1.53, "HISS": 1.62}, "phonon_energy_meV": {"HSE06": 22, "DD-r²SCAN": 22, "HISS": 23}, "Huang_Rhys_factor": {"HSE06": 59.0, "DD-r²SCAN": 60.0, "HISS": 62.0}}, {"charge": -2, "net_spin_μB": 0, "structure_in_HSE06": "One In lies 0.42 Å from a 7-fold site of Hf, with 7 O at 2.22 to 2.71 Å and 1 Li at 2.41 Å. One Li lies between the sites, with 5 O at 1.87 to 2.08 Å, 1 In at 2.41 Å and 1 Hf at 2.71 Å. Those two atoms are 2.41 Å apart.", "relaxation_is_a_rough_one_from_an_extended_curve_in": "HSE06", "relaxation_energy_eV": {"HSE06": 1.05, "DD-r²SCAN": 1.08, "HISS": 1.15}, "phonon_energy_meV": {"HSE06": 23, "DD-r²SCAN": 24, "HISS": 24}, "Huang_Rhys_factor": {"HSE06": 37.0, "DD-r²SCAN": 37.0, "HISS": 40.0}}], "electron_capture": {"reaction": "In_Hf–Li_i(-1) + e⁻ → In_Hf–Li_i(-2)", "centre": "repulsive", "energy_released_eV": {"HSE06": 0.39, "DD-r²SCAN": 0.7, "HISS": 0.48}, "barrier_on_the_curves_eV": {"DD-r²SCAN": 0.08}, "Marcus's_barrier_eV": {"HSE06": 0.15, "DD-r²SCAN": 0.07, "HISS": 0.15}, "absorbed_light_that_frees_the_carrier_eV": {"HSE06": 1.89, "DD-r²SCAN": 2.23, "HISS": 2.09}, "direct_multiphonon_cross_section_at_300_K_cm²": {"HSE06": 2.9e-18, "DD-r²SCAN": 1.9e-16, "HISS": 1.7e-18}, "its_range_among_the_hybrids_in_decades": 2.0, "in_HSE06": {"coupling_eV_per_u½Å": 0.054, "coupling_taken_at": "In_Hf–Li_i(-2)", "Sommerfeld_factor_at_300_K": 0.009, "coefficient_at_300_K_cm³_per_s": 2.7e-11, "cross_section_cm²": {"150 K": 1.3e-20, "450 K": 2.8e-17}, "its_activation_energy_near_300_K_eV": 0.17}}, "hole_capture": {"reaction": "In_Hf–Li_i(-2) + h⁺ → In_Hf–Li_i(-1)", "centre": "attractive", "energy_released_eV": {"HSE06": 5.33, "DD-r²SCAN": 5.88, "HISS": 6.1}, "barrier_on_the_curves_eV": {"HSE06": "over 2.5", "DD-r²SCAN": "over 2.5", "HISS": "over 2.5"}, "Marcus's_barrier_eV": {"HSE06": "over 2.5", "DD-r²SCAN": "over 2.5", "HISS": "over 2.5"}, "emitted_light_eV": {"HSE06": 3.83, "DD-r²SCAN": 4.35, "HISS": 4.48}, "its_width_at_0_K_eV": {"HSE06": 0.52, "DD-r²SCAN": 0.52, "HISS": 0.53}, "doubts_on_the_cross_section": "In HSE06 the capture releases over three times its relaxation energy, where one vibration gives far too little, and other routes usually take over. An attractive centre often captures much faster through its hydrogen-like states.", "direct_multiphonon_cross_section_at_300_K_cm²": {"HSE06": "under 1e-24", "DD-r²SCAN": "under 1e-24", "HISS": "under 1e-24"}, "in_HSE06": {"coupling_eV_per_u½Å": 0.017, "coupling_taken_at": "In_Hf–Li_i(-2)", "Sommerfeld_factor_at_300_K": 30.0}}, "agreement_between_methods": {"the_level_lies": {"in the gap's upper half": "HSE06, DD-r²SCAN and HISS"}, "the_lower_barrier_on_the_curves_is": {"the electron's": "HSE06, DD-r²SCAN and HISS"}, "the_electron's_capture_is": {"not inverted": "HSE06, DD-r²SCAN and HISS"}, "the_hole's_capture_is": {"inverted": "HSE06, DD-r²SCAN and HISS"}, "range_of_λ_among_the_hybrids_as_percent_of_its_mean": 8}, "atoms_in_HSE06": {"orbital_that_takes_the_carrier": "By Löwdin's projections at x = 0.4 and one k-point, which can make like atoms differ, it has 44% on In1 (mostly s), 6% on Hf3 (mostly d) and 5% on O7 (mostly p), and 5% on the half of the atoms that is furthest from the defect.", "bonds_and_near_distances_that_change_most_Å_from_-1_to_-2": ["O7–In1 2.238 → 2.598", "O6–Li1 2.220 → 2.084", "Hf2–O7 2.191 → 2.068", "O6–In1 2.454 → 2.572", "O9–In1 2.588 → 2.705", "O8–In1 2.260 → 2.364"], "columns": "atom | place at x = 0, in Å from the defect's middle | move to x = 1, in Å | moments at x = 0 and 1, in μB | Bader charges likewise", "nearest_atoms": ["Li1 | -0.68 -0.23 0.93 | 0.07 -0.03 -0.02 | 0.02 0.00 | 0.88 0.88", "In1 | 0.68 0.23 -0.93 | 0.01 0.23 -0.04 | 0.40 0.00 | 1.50 0.96", "O1 | -1.58 -1.70 1.65 | 0.02 0.01 -0.02 | 0.00 0.00 | -1.42 -1.42", "O2 | -1.03 0.76 2.59 | -0.01 0.00 0.07 | 0.00 0.00 | -1.41 -1.40", "O3 | -1.30 -0.85 -0.93 | 0.10 0.01 -0.03 | 0.04 0.00 | -1.38 -1.38", "O4 | -0.65 1.72 0.13 | -0.14 -0.07 0.15 | 0.05 0.00 | -1.37 -1.37", "O5 | -0.20 0.89 -2.78 | 0.06 -0.11 -0.23 | 0.02 0.00 | -1.35 -1.36", "O6 | 1.23 -1.35 0.87 | -0.03 0.07 -0.02 | 0.06 0.00 | -1.42 -1.43", "O7 | 2.32 1.45 -1.84 | 0.39 0.17 -0.29 | 0.05 0.00 | -1.40 -1.39", "O8 | 1.78 -1.45 -1.97 | -0.01 0.06 0.00 | 0.04 0.00 | -1.39 -1.38", "O9 | 1.81 1.36 1.10 | 0.02 0.06 0.18 | 0.04 0.00 | -1.40 -1.39", "Hf1 | -2.87 -0.24 2.43 | 0.01 0.01 0.00 | 0.00 0.00 | 2.75 2.75", "Hf2 | 3.25 -0.23 -2.90 | 0.01 0.03 -0.03 | 0.02 0.00 | 2.77 2.76", "Hf3 | 2.77 2.77 -0.25 | -0.09 -0.12 -0.05 | 0.01 0.00 | 2.77 2.68"]}, "curves_in_HSE06": {"columns": "x | Q in u½Å | the cell's energy in eV above its own minimum, of In_Hf–Li_i(-1) | of In_Hf–Li_i(-2). Brackets mark a point that the curve leaves out, as one charge's electrons are changing their state there or before it, and a dash one that wasn't obtained.", "points": ["-1.08 | -5.52 | 2.617 | –", "-0.83 | -4.20 | 1.419 | (2.132)", "-0.57 | -2.91 | 0.629 | (1.390)", "-0.33 | -1.69 | 0.192 | (0.978)", "0.00 | 0.00 | 0.000 | (0.703)", "0.20 | 1.02 | 0.054 | 0.568", "0.40 | 2.04 | 0.199 | 0.394", "0.60 | 3.05 | 0.428 | 0.207", "0.80 | 4.07 | 0.759 | 0.059", "1.00 | 5.09 | 1.216 | 0.000", "1.32 | 6.70 | 2.246 | 0.188", "1.56 | 7.92 | 3.290 | 0.623", "1.81 | 9.23 | 4.675 | 1.414", "2.08 | 10.57 | 6.370 | 2.609"]}, "host_crystal": {"primitive_cell_Å": ["5.1136 0.0000 -0.0068", "0.0000 5.1816 0.0000", "-0.8647 0.0000 5.2237"], "supercell_matrix": [[-1, 2, -1], [1, 2, 1], [2, -1, -1]], "nearest_image_Å": 12.4, "means_over_directions_in_r²SCAN": {"optical_permittivity": 4.55, "static_permittivity": 17.6, "mean_longitudinal_optical_phonon_meV": 83}, "masses_of_one_band_and_valley_in_HSE06": {"electron": {"density_of_states": 1.6, "harmonic_mean": 1.3}, "hole": {"density_of_states": 3.1, "harmonic_mean": 2.7}}}, "notes_on_the_results": {"notes_with_values_in_HSE06_unless_they_name_another_method": ["This In_Hf–Li_i(-1) lies 0.13 eV above the lowest that was found at that charge, and so is metastable. The level between the two charges' lowest states is at 5.46 eV from the valence band's edge.", "In_Hf–Li_i(-1) is never the lowest charge (a negative U), by at least 0.10 eV: 0 and -2 are equal at 5.56 eV from the valence band's edge.", "The search for starts, in HSE06 or r²SCAN, met a state a little under its own lowest In_Hf–Li_i(-2), at this charge or another, in which the host had rearranged further or another defect had formed. That state wasn't taken as a start.", "At the other charge's structure In_Hf–Li_i(-2) has a lower electronic state than the one whose values are given: by 0.07 eV in DD-r²SCAN (net spin 0 μB) and 0.08 eV in HISS (net spin 0 μB).", "In r²SCAN a carrier spread over the cell on relaxing, so there are no values."]}, "run_times": ["HSE06 relaxation and search for lower electronic states in our DFT code, 4 runs (145 atoms): 35 to 45 s each on one H100.", "HSE06 in our DFT code: both charges' relaxations, the points of both curves, and the searches for lower electronic states (145 atoms): 253 s on one H100.", "HSE06 relaxation of the perfect supercell, and band edges in the primitive cell, in our DFT code (144 atoms): 19 s on one H200.", "HSE06 electron–phonon couplings with the band edges in our DFT code (145 atoms): 75 s on one H100.", "DD-r²SCAN in our DFT code: both charges' relaxations, the points of both curves, and the searches for lower electronic states (145 atoms): 445 s on one H100.", "DD-r²SCAN relaxation of the perfect supercell, and band edges in the primitive cell, in our DFT code (144 atoms): 17 s on one H200.", "HISS in our DFT code: both charges' relaxations, the points of both curves, and the searches for lower electronic states (145 atoms): 358 s on one H100.", "HISS relaxation of the perfect supercell, and band edges in the primitive cell, in our DFT code (144 atoms): 49 s on one H200.", "r²SCAN in our DFT code: both charges' relaxations, the points of both curves, and the searches for lower electronic states (145 atoms): 1,698 s on 32 vCPUs (Intel Xeon 6975P-C).", "r²SCAN relaxation of the perfect supercell, and band edges in the primitive cell, in our DFT code (144 atoms): 20 s on 32 vCPUs (AMD EPYC)."]}